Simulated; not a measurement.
{"formula": "C12H8Cl2N2O4S", "space_group": "P-1", "property": "refractive index and optical absorption", "method": {"name": "r²SCAN+rVV10 by independent particles, moved to HSE06's gap, without excitons, local fields, phonons or spin–orbit coupling", "program": "dft", "known_error": "In our tests on three crystals of molecules or rare-gas atoms the refractive index was 6 to 9% too high, partly because their relaxed cells are denser than the measured ones."}, "notes": ["Local fields, which are strong in a molecule or a molecular ion, would lower the index most along its bonds, and can halve the birefringence, though they hardly changed a carbonate's.", "The onsets rest on HSE06's gap, which is too narrow in such crystals, and leave out excitons, which lower a real edge and so take back much of that error, or reverse it. In our two tests, that gap lay 0.3 and 0.4 eV above the measured edge of absorption.", "Coordinates of k are in the reciprocal axes of the conventional cell.", "The remaining notes are on the crystal's structure and ground state.", "In a crystal of molecules, the gap in r²SCAN+rVV10 was typically 35 to 45% narrower than by G₀W₀ in our tests."], "caution": "Some of these results are doubtful; see the notes after them.", "structure": {"cell": {"a": 7.993, "b": 8.265, "c": 10.519, "alpha": 76.4, "beta": 90.26, "gamma": 86.92}, "sites": [["C", "2i", 0.0189, 0.2269, 0.2026], ["C", "2i", 0.042, 0.9318, 0.7738], ["C", "2i", 0.0364, 0.9454, 0.1738], ["C", "2i", 0.1606, 0.2633, 0.1271], ["C", "2i", 0.1765, 0.9799, 0.0969], ["C", "2i", 0.2372, 0.1376, 0.0752], ["C", "2i", 0.2894, 0.4371, 0.3997], ["C", "2i", 0.3144, 0.3614, 0.5313], ["C", "2i", 0.4063, 0.3997, 0.3115], ["C", "2i", 0.4514, 0.2527, 0.578], ["C", "2i", 0.4349, 0.7805, 0.5132], ["C", "2i", 0.4558, 0.7107, 0.6459], ["H", "2i", -0.0113, 0.8225, 0.1914], ["H", "2i", 0.045, 0.675, 0.7608], ["H", "2i", 0.152, 0.9595, 0.7145], ["H", "2i", 0.1849, 0.5261, 0.3672], ["H", "2i", 0.2397, 0.8863, 0.0547], ["H", "2i", 0.3664, 0.7385, 0.7158], ["H", "2i", 0.47, 0.1986, 0.6815], ["H", "2i", 0.4985, 0.458, 0.1261], ["O", "2i", 0.0918, 0.5694, 0.1333], ["O", "2i", 0.2746, 0.5155, 0.9553], ["O", "2i", 0.3908, 0.1138, 0.8961], ["O", "2i", 0.5031, 0.2306, 0.0371], ["N", "2i", 0.3875, 0.1647, 0.9963], ["N", "2i", 0.3938, 0.4775, 0.1768], ["S", "2i", 0.2238, 0.4723, 0.0895], ["Cl", "2i", 0.1729, 0.4095, 0.6433], ["Cl", "2i", 0.2597, 0.9117, 0.4586]], "relaxed_in": "r²SCAN+rVV10", "starting_structure": "a measured one from the Crystallography Open Database"}, "values": {"refractive_index_at_long_wavelengths": 1.79, "electronic_permittivity": 3.2, "refractive_index_at_589_nm": 1.84, "refractive_index_at_589_nm_by_polarisation": {"at 47° from a": 1.76, "at 44° from b": 1.79, "at 45° from c": 1.96}, "birefringence_at_long_wavelengths": 0.181, "birefringence_at_589_nm": 0.2, "abbe_number": 20, "onset_of_direct_absorption_at_1_per_μm_eV": 3.26, "onset_above_band_gap_eV": 0.07, "onset_of_direct_absorption_at_10_per_μm_eV": 4.21, "direct_absorption_at_589_nm_per_μm": 0, "efficiency_of_an_ideal_solar_cell_0.5_μm_thick_by_direct_absorption_percent": 1.3}, "ground_state": {"method": "r²SCAN+rVV10", "program": "dft", "energy_above_hull_meV_per_atom": 424, "magnetic_order": "none"}, "notes_on_the_results": {"notes": ["Every transition is moved up by 0.90 eV, which makes the least direct gap 3.21 eV, as in HSE06. The band gap in HSE06 is 3.18 eV, and without phonons nothing is absorbed between the two.", "The transition across r²SCAN+rVV10's least direct gap, at the zone-boundary point k = (0, 0, 0.5), is weak: its Kane energy 2|p|²/m is 0.01 eV, as a mean over polarisations. The first transition at that point whose mean Kane energy is 1 eV or more lies 2.13 eV higher.", "Some polarisation reaches 1 per μm at 3.21 eV, but from 3.83 to 4.10 eV none does, and only at 4.57 eV do they all. The first polarisation lies at 52° from b and the last at 42° from c, 42° apart. In between, the strongest absorption falls back to 0.00 per μm, at 3.98 eV.", "Up to 10 eV, the mean ε₂, smoothed by 0.1 eV, has peaks of 1.9 at 4.3 eV, 5.4 at 5.6 eV, 5.1 at 5.9 eV and 2.3 at 6.5 eV.", "Sunlight (AM1.5G) offers 1.1 mA/cm² above the band gap of 3.18 eV, of which a film 500 nm thick on a mirror, with no reflection at its front, absorbs 0.5. With only the radiative loss of a perfect absorber with that gap, a film's efficiency would be 1.3%.", "A weaker band lies below the main absorption, and the onset at 1 per μm may be either's.", "The remaining notes are on the crystal's structure and ground state.", "Its volume ends 6% smaller than in the measured structure from which it began. The calculation leaves out thermal and zero-point expansion."]}, "run_times": {"this_property": ["HSE06 single point with band energies (58 atoms, 18 k-points, bands at 6 k-points): 54 s on 32 vCPUs (Intel Xeon).", "r²SCAN+rVV10 single point with independent-particle optics (58 atoms, 32 k-points, 264 bands, k·p interpolation between the k-points): 2.1 min on 16 vCPUs (Intel Xeon).", "r²SCAN+rVV10 single point with independent-particle optics (58 atoms, 32 k-points, 1 k-point for the optics, 78 empty bands): 72 s on 16 vCPUs (Intel Xeon).", "Together these used 81 vCPU-minutes."]}}